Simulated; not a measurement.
{"formula": "Rb2ZnO2", "space_group": "P2_1/c", "property": "orbital make-up of the electronic states", "method": {"name": "r²SCAN, with Löwdin's projections of the states", "program": "our DFT code", "known_error": "In our tests on 61 crystals, our DFT code and VASP agreed within 0.05 eV on a centre and 1 point on a share nine times in ten, but another choice of orbitals often changes a share by 10 to 60% of itself, and typically moves a centre by 0.1 eV, or by 0.3 for an early metal's d and 0.7 for a metal's p."}, "notes": ["Our DFT code projects the states on free atoms' orbitals, made orthogonal by Löwdin's method, and our own script averages over energy, so counts and shares are approximate.", "A shell's centre is the mean energy of the middle 80% of its filled states, over all its element's atoms, and its marks are the means around their 10% and 90% points. Its count includes its share of the bonds, so a formally empty shell has one too.", "What a shell has below the lowest energy that is counted, as in the 2s bands of N, O and F, is left out, so its count can be short.", "In our tests against measurement (in arXiv:1505.05245 and arXiv:2007.11150), r²SCAN put the d states of Zn and Cd 1.6 to 3.2 eV too high.", "Energies are from the valence-band top, and states are counted down to −12 eV, or −17 for Rb 4p and Zn 3d. A shell may have gaps between its marks, so its centre is a mean and needn't be a level. Weight in a distant band can pull a mark far out, and the centre too.", "The shares of the highest filled and the lowest empty state are means over any states that are degenerate with them. Those within 0.3 eV can differ, since a flatter band nearby can outweigh that state.", "These states are calculated without spin–orbit coupling, which would split Rb 4p.", "The remaining notes are on the crystal's structure and ground state.", "The gap of an oxide of Zn, Cd, In or tetravalent Sn in r²SCAN is often half the real one."], "caution": "Some of these results are doubtful; see the notes after them.", "values": {"filled_shells": {"Rb 4p": {"electrons_per_atom": 6.0, "centre_eV": -10.66, "lower_mark_eV": -11.1, "upper_mark_eV": -10.3}, "Zn 3d": {"electrons_per_atom": 9.9, "centre_eV": -4.95, "lower_mark_eV": -5.4, "upper_mark_eV": -3.0}, "O 2p": {"electrons_per_atom": 5.4, "centre_eV": -1.42, "lower_mark_eV": -4.1, "upper_mark_eV": -0.2}}, "shares_within_0.3_eV_of_the_valence_band_top_percent": {"O 2p": 81, "Zn 3d": 13, "the rest": 6}, "shares_within_0.3_eV_of_the_conduction_band_bottom_percent": {"O 2p": 8, "Zn 3d": 2, "the rest": 90}, "shares_of_the_highest_filled_state_percent": {"O 2p": 83, "Zn 3d": 13, "the rest": 4}, "shares_of_the_lowest_empty_state_percent": {"O 2p": 5, "Zn 3d": 2, "the rest": 93}}, "structure": {"cell": {"a": 9.543, "b": 6.313, "c": 15.943, "beta": 118.94}, "sites": [["Rb", "4e", 0.0652, 0.0652, 0.1198], ["Rb", "4e", 0.1809, 0.5842, 0.2609], ["Rb", "4e", 0.3583, 0.6778, 0.5273], ["Rb", "4e", 0.4191, 0.133, 0.663], ["Zn", "4e", 0.0873, 0.0528, 0.4597], ["Zn", "4e", 0.2572, 0.1254, 0.3693], ["O", "4e", 0.1164, 0.603, 0.8583], ["O", "4e", 0.1342, 0.6319, 0.0721], ["O", "4e", 0.2416, 0.2215, 0.9705], ["O", "4e", 0.358, 0.1909, 0.2999]], "relaxed_in": "r²SCAN", "starting_structure": "a measured one from the Crystallography Open Database"}, "ground_state": {"method": "r²SCAN", "program": "our DFT code", "energy_above_hull_meV_per_atom": 0, "magnetic_order": "none"}, "notes_on_the_results": {"notes": ["The highest energy at which Rb 4p holds most of the states is −10.19 eV, and the next band begins 4.50 eV above that.", "The rest of the states lies in shells that aren't named, such as most elements' outer s, or in no orbital, as between the atoms. At the conduction-band bottom it is so large that the named shells are a poor description. Most metals' empty p shells aren't projected on, so their neighbours' counts and shares take in part of that weight."]}, "run_times": {"this_property": ["Our DFT code, r²SCAN single point with density of states (40 atoms, 36 k-points, 216-point k-mesh for the density of states): 2.1 min on 16 vCPUs (AMD EPYC)."]}}